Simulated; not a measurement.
{"formula": "Hf3TaZn2", "space_group": "P4/mmm", "property": "electric field gradients and quadrupole couplings", "method": {"name": "r²SCAN", "program": "dft", "known_error": "In our tests on 74 crystals, 83 quadrupole couplings of various elements lay typically 10% from the measured ones, and within 25% four times in five, though small ones can be far off."}, "notes": ["The gradients are for atoms at rest. Vzz is the tensor's principal value of largest size. A coupling is the size of eQVzz/h, for the isotope's tabulated quadrupole moment Q (Stone, IAEA, INDC(NDS)-0833, 2021). A site's number counts its element's sites in the structure's order.", "Spin–orbit coupling is left out, which can move the gradients at and beside Hf and Ta. In our tests it moved some heavy elements' by next to nothing, and Bi's in Bi₂Se₃ by over half."], "caution": "Some of these results are doubtful; see the notes after them.", "structure": {"cell": {"a": 3.261, "c": 10.52}, "sites": [["Hf", "1a", 0, 0, 0], ["Hf", "2g", 0, 0, 0.3235], ["Ta", "1d", 0.5, 0.5, 0.5], ["Zn", "2h", 0.5, 0.5, 0.16]], "relaxed_in": "r²SCAN", "starting_structure": "a calculated one from the Alexandria database"}, "values": {"sites": {"Hf1": {"Vzz_1e21_V_per_m2": 2.16, "asymmetry": 0.0, "isotope": "177Hf", "quadrupole_coupling_size_MHz": 176, "highest_NQR_line_MHz": 37.7}, "Hf2": {"Vzz_1e21_V_per_m2": 4.43, "asymmetry": 0.0, "isotope": "177Hf", "quadrupole_coupling_size_MHz": 361, "highest_NQR_line_MHz": 77.4}, "Ta": {"Vzz_1e21_V_per_m2": 17.4, "asymmetry": 0.0, "isotope": "181Ta", "quadrupole_coupling_size_MHz": 1330, "highest_NQR_line_MHz": 285}, "Zn": {"Vzz_1e21_V_per_m2": -0.19, "asymmetry": 0.0, "Vzz_axis": "along c", "isotope": "67Zn", "quadrupole_coupling_size_MHz": 0.574, "highest_NQR_line_MHz": 0.172}}}, "ground_state": {"method": "r²SCAN", "program": "dft", "energy_above_hull_meV_per_atom": 59, "magnetic_order": "none"}, "notes_on_the_results": {"notes": ["At Zn, a coarser mesh of k-points changes the gradient by 17%.", "At Hf1, Hf2 and Ta, a coarser mesh of k-points may change the gradient by up to a quarter, or by 0.04 × 10²¹ V/m² where it is small."]}, "run_times": {"this_property": ["r²SCAN single point with electric field gradients (6 atoms, 3,528 k-points): 17 s on 16 vCPUs (AMD EPYC).", "r²SCAN single point with electric field gradients (6 atoms, 1,568 k-points): 27 s on 4 vCPUs (AMD EPYC).", "Together these used 6.3 vCPU-minutes."]}}